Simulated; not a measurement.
{"formula": "PbHfO3", "space_group": "Pbam", "property": "the elastic constants, and the bulk, shear and Young's moduli", "method": {"name": "small strains, starting from the crystal as relaxed in LAK", "program": "VASP 6.6.1", "run_in": "LAK", "as_run": ["VASP strained the relaxed crystal, in LAK."], "in_general": "The cell is strained slightly along each independent direction, its atoms are relaxed, and the elastic constants are read from the stresses, in the ground state's own method and magnetic order. The moduli are Hill's means for a dense polycrystal at 0 K. They say how a perfect crystal gives at first, and nothing of when it yields or breaks. Our DFT code, VASP or ABINIT gives the forces and stresses, and our own scripts fit the constants to them. Outside our DFT code they also relax the atoms, and they correct VASP's stress for its cutoff."}, "notes": ["VASP strained the relaxed crystal, in LAK."], "values": {"bulk_modulus_in_GPa": 134, "shear_modulus_in_GPa": 80, "Young's_modulus_in_GPa": 201}, "structure": {"cell": {"a": 5.924, "b": 11.824, "c": 8.276}, "sites": [["Pb", "4g", 0.2071, 0.1309, 0], ["Pb", "4h", 0.2016, 0.1259, 0.5], ["Hf", "8i", 0.2418, 0.3765, 0.2503], ["O", "4e", 0, 0, 0.2883], ["O", "4f", 0, 0.5, 0.2662], ["O", "4g", 0.208, 0.8978, 0], ["O", "4h", 0.2295, 0.8488, 0.5], ["O", "8i", 0.0269, 0.2404, 0.225]], "relaxed_in": "LAK", "starting_structure": "a measured one from the Crystallography Open Database"}, "notes_on_the_results": {"notes": ["Elastic constants in GPa (atoms relaxed under strains of about 1%, x along a and y in the plane of a and b): C₁₁ = 205, C₁₂ = 82.3, C₁₃ = 66.6, C₂₂ = 272, C₂₃ = 94.0, C₃₃ = 263, C₄₄ = 80.2, C₅₅ = 72.2, C₆₆ = 86.6.", "A polycrystal, by Hill's mean: bulk modulus 134 GPa, shear modulus 80.5 GPa, Young's modulus 201 GPa, Poisson's ratio 0.25."]}, "run_times": {"this_calculation": ["The learned potential PET-OMat, finite-difference Hessian to precondition DFT's relaxation, 7 runs (40 atoms): 13 to 20 s each on 4 vCPUs, summing to 2.2 min.", "VASP, LAK relaxation in a fixed cell for the elastic constants, 6 runs (40 atoms, 36 k-points): from 22 min (5 steps) to 47 min (8 steps) on 32 vCPUs, summing to 3.5 h.", "VASP, LAK relaxation in a fixed cell for the elastic constants (40 atoms, 36 k-points, 5 steps): 35 min on 16 vCPUs (Intel Xeon).", "Together these used 120 vCPU-hours."]}}